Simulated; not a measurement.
{"property": "core-level binding energies and their shifts (XPS)", "surface": "amorphous InGaZnO₄ with 6.9 OH per nm²", "species": "Ga(NMe2)3 (tris(dimethylamido)gallium), adsorbed whole. Its Ga is bonded to 1 O of the surface; 1 of its N is bonded to 1 Ga of the surface. It accepts 1 hydrogen bond. Within the slab 1 Ga–O bond opened.", "structure_from": "r²SCAN+rVV10 in our DFT code relaxed it, after a search with a learned potential. It's the lowest structure found in which the adsorbate stays whole, and its reactions, which may lead lower, weren't searched for. In that functional it lies at -2.91 eV from the clean slab and the free adsorbate.", "series": ["Core levels after adsorption of compounds of Ga on amorphous InGaZnO₄ with 6.9 OH per nm², changing the ligands"], "slab": "The slab was cut from a glass that the learned potential PET-MAD-S 1.6 quenched from the melt, and that r²SCAN+rVV10 relaxed to zero stress. Its lower part is held, and carries three split water molecules. That potential placed the water, and annealed the slab, and r²SCAN+rVV10 then chose among several forms. Here its cell has 55 O, 12 Zn, 12 In, 13 Ga, 32 H, 6 C and 3 N in all, on 1.16 nm², which makes 0.86 of the added species per nm². This is one patch of 1.2 nm² of one glass, whose sites differ from each other and from other patches'. The clean face is metastable, as a rearranged form of a slab of 105 atoms lies about 0.4 eV lower in r²SCAN+rVV10.", "definition": "A binding energy is the energy that takes one electron out of that atom's core shell, with the other electrons relaxed and the nuclei held, as in the main line of an X-ray photoelectron spectrum (XPS). It counts from the clean face's vacuum level, with the substrate's own lines held where they are on the clean face, as spectra are aligned in practice. A measured spectrum counts from the sample's Fermi level, and so lies several eV lower, so it's the distances between the lines here, the substrate's included, that compare with one. A shift is this line less the other, so that a positive one is a higher binding energy. Its initial-state part is the change in the depth of the shell's Kohn–Sham level without a hole, and its final-state part is the rest, which is negative where the hole is better screened. Satellites, multiplets and vibrations are left out.", "method": "Plane-wave PAW DFT in VASP 6.6.1, in r²SCAN, HSE06 and PBEsol, all on that one structure, with a cutoff of 450 eV, real-space projectors, Gaussian smearing of 0.05 eV, the Γ point, and the Coulomb kernel cut off across the vacuum. The PAW files are O, Zn, In_d, Ga_d, H, C and N_GW. Each energy is the difference of two self-consistent total energies, with and without the hole (ΔSCF). The hole is spherical and has no spin, and the rest of the core is frozen. The runs have no spin. The electron leaves the slab. Our own classical correction turns the thin slab, with a hole in every cell, into a thick solid with one hole. It treats the hole as a charge in a layered dielectric (after Komsa and Pasquarello, Phys. Rev. Lett. 110, 095505, 2013), whose permittivity is the slab's own answer to a field in r²SCAN. With a hole the bands' fillings are held, with few or no empty bands, so VASP's warnings of too few bands and of their order are expected. The energy is minimised until a step gains under 3 meV, or for at most 16 steps (twice, if those still gain over 30), in PBEsol from the ground state's orbitals, and then in each other functional from the last one's. That aims at the state which grows out of the ground state, though where the hole pulls an empty level down, electrons can drift into it. Charges are Bader's, from critic2, and count the hole's own. They're only a rough guide to a shift, since a hole makes its atom's basin swell, and the border between two atoms of one element moves easily. So a species' gain of Bader electrons overstates what the hole draws from the slab, most of all where its atom is bonded to the surface. A bond here is a distance within about 0.4 Å of the sum of two covalent radii.", "scale": "The calculation gives only differences, so each functional is made to match one measured line of each element, which no shift depends on: Ga 2p3/2 at 1116.4 eV from the Fermi level in gallium (as given by the X-Ray Data Booklet), with HSE06 made to match r²SCAN on GaMe3 gas instead; N 1s at 405.52 eV in NH3 gas (as given by Jana and Herbert, 2023); C 1s at 290.84 eV in CH4 gas (as given by Wang and Chong, 2025); O 1s at 539.9 eV in H2O gas (as given by Ozaki et al., 2016); In 3d5/2 at 443.9 eV from the Fermi level in indium (as given by the X-Ray Data Booklet), with HSE06 made to match r²SCAN on InMe3 gas instead; Zn 2p3/2 at 1021.8 eV from the Fermi level in zinc (as given by the X-Ray Data Booklet), with HSE06 made to match r²SCAN on ZnMe2 gas instead. ", "known_errors": "Our lab check was on OH, water and small molecules on oxides, half of them on TiO₂. r²SCAN missed 14 measured shifts between two lines of one element in one sample by 0.30 eV on average, or 11% of their mean size (HSE06 by 0.31 eV and PBEsol by 0.29 eV), and by 1.1 at most, and had the right sign in 14 of the 14 of 0.2 eV or more. It missed 4 distances between lines of unlike elements by 0.34 eV on average, or 0.16% (HSE06 by 0.26 eV and PBEsol by 0.53 eV), and by 0.5 at most. That met our own marks. It had no case like this one, with such a species on this sort of substrate, so these values' errors may be larger. The scale of Ga, In and Zn is set in a metallic crystal, and carries over to other materials less well. On such scales r²SCAN's binding energies of gases were off from measurements by -0.1 to +0.1 eV for Sn, -1.2 to -0.3 eV for Ti, -1.1 to -0.3 eV for Cr, +0.3 to +0.4 eV for Fe and +0.2 to +0.9 eV for Co (at most 0.3%), and no other element was tested. A distance between such a line and another element's has that error too, and shifts between like compounds should be surer. On the molecules by which we chose the PAW files, r²SCAN's shifts differed on average from those of all-electron PySCF, whose whole core relaxes, by 0.04 eV for Ga (2%; 4 molecules; 0.29 eV in the final-state part alone), 0.04 eV for N (1%; 8 molecules; 0.02 eV in the final-state part alone), 0.05 eV for C (1%; 10 molecules; 0.03 eV in the final-state part alone), 0.03 eV for O (2%; 8 molecules; 0.05 eV in the final-state part alone), 0.04 eV for In (2%; 3 molecules; 0.08 eV in the final-state part alone) and 0.14 eV for Zn (6%; 3 molecules; 0.29 eV in the final-state part alone). In tests on a few insulators and semiconductors, a line moved by 0.03 eV on average and 0.16 at most with the holes twice as far apart, at the same coverage (21 holes, in PBEsol); by 0.03 eV on average and 0.10 at most with a thicker slab (9 holes, in PBEsol); by 0.01 eV on average and 0.08 at most with a finer k-mesh (15 holes, in PBEsol); by 0.03 eV on average and 0.13 at most with a cutoff of 600 eV and exact projectors (9 holes, in r²SCAN). Between our thin slabs of one compound, the distance of the substrate's own lines from each other varies by up to about 0.4 eV (0.7 in SrTiO₃). No shift of a surface species from a free molecule was checked against measurements, and such a one also has the error of the face's vacuum level. The lines are for this coverage, and include the field of the species in the other cells. In three PBEsol tests outside metals, a quarter of the coverage moved a line by 0.14 to 0.37 eV, or 14 to 27% of the species' change to the vacuum level. A line also depends on its structure: bonds 0.02 Å shorter moved one molecule's Hf 4f by 0.22 eV.", "substrate": {"about": "Its own lines are of a hole on one atom near the clean slab's middle, which is only 5 Å under its outermost atoms, moved by their initial-state shifts to the mean of that element's atoms there.", "binding_energy_eV": {"In 3d5/2": {"r²SCAN": 448.97, "HSE06": 449.05, "PBEsol": 448.82}, "Ga 2p3/2": {"r²SCAN": 1121.72, "HSE06": 1121.84, "PBEsol": 1121.49}, "Zn 2p3/2": {"r²SCAN": 1025.85, "HSE06": 1025.97, "PBEsol": 1025.75}, "O 1s": {"r²SCAN": 534.55, "HSE06": 534.54, "PBEsol": 534.64}}, "standard_deviation_of_those_atoms'_levels_in_r²SCAN_eV": {"In": 0.35, "Ga": 0.36, "Zn": 0.21, "O": 0.43}, "electronic_permittivity_in_the_slab's_middle_in_r²SCAN": 4.0, "change_of_the_vacuum_level_from_the_clean_face's_in_r²SCAN_eV": -0.49}, "lines": [{"line": "Ga 2p3/2", "atom": "Ga1", "which_is": "Ga in Ga(NMe2)3, bonded to 3 N, and to O of the surface", "atoms_like_it_with_itself": 1, "bond_lengths_ang": {"N": [1.88, 1.94, 2.0], "surface O": [1.85]}, "height_over_the_clean_face's_outermost_heavy_atom_ang": 1.2, "binding_energy_eV": {"r²SCAN": 1121.98, "HSE06": 1122.07, "PBEsol": 1121.83}, "shifts": [{"from": "the substrate's own line", "eV": {"r²SCAN": 0.26, "HSE06": 0.22, "PBEsol": 0.34}, "initial-state_part_in_r²SCAN_eV": 0.26, "final-state_part_in_r²SCAN_eV": 0.0}, {"from": "free Ga(NMe2)3's Ga bonded to 3 N", "eV": {"r²SCAN": -0.63, "HSE06": -0.64, "PBEsol": -0.65}, "initial-state_part_in_r²SCAN_eV": 0.16, "final-state_part_in_r²SCAN_eV": -0.79}], "in_r²SCAN": {"bader_charge_without_and_with_the_hole_e": [1.71, 2.04], "species'_gain_of_bader_electrons_with_the_hole": 0.23, "correction_for_the_hole's_images_already_included_eV": 3.14}}, {"line": "N 1s", "atom": "N2", "which_is": "N in Ga(NMe2)3, bonded to 2 C and Ga, and to Ga of the surface", "atoms_like_it_with_itself": 1, "bond_lengths_ang": {"C": [1.48, 1.48], "Ga": [2.0], "surface Ga": [1.99]}, "height_over_the_clean_face's_outermost_heavy_atom_ang": 0.8, "binding_energy_eV": {"r²SCAN": 404.1, "HSE06": 404.21, "PBEsol": 404.23}, "shifts": [{"from": "free Ga(NMe2)3's N bonded to 2 C and Ga", "eV": {"r²SCAN": 0.57, "HSE06": 0.64, "PBEsol": 0.52}, "initial-state_part_in_r²SCAN_eV": 1.65, "final-state_part_in_r²SCAN_eV": -1.08}], "in_r²SCAN": {"bader_charge_without_and_with_the_hole_e": [-1.26, -1.19], "species'_gain_of_bader_electrons_with_the_hole": 0.23, "correction_for_the_hole's_images_already_included_eV": 3.08}}, {"line": "C 1s", "atom": "C3", "which_is": "C in Ga(NMe2)3, bonded to 3 H and N", "atoms_like_it_with_itself": 6, "bond_lengths_ang": {"H": [1.09, 1.1, 1.1], "N": [1.47]}, "height_over_the_clean_face's_outermost_heavy_atom_ang": 2.4, "binding_energy_eV": {"r²SCAN": 290.68, "HSE06": 290.72, "PBEsol": 290.63}, "shifts": [{"from": "free Ga(NMe2)3's C bonded to 3 H and N", "eV": {"r²SCAN": -0.37, "HSE06": -0.34, "PBEsol": -0.4}, "initial-state_part_in_r²SCAN_eV": 0.52, "final-state_part_in_r²SCAN_eV": -0.89}], "in_r²SCAN": {"bader_charge_without_and_with_the_hole_e": [0.39, -0.75], "species'_gain_of_bader_electrons_with_the_hole": 0.13, "range_of_the_like_atoms'_initial-state_shifts_from_this_one_eV": [-0.44, 0.38], "correction_for_the_hole's_images_already_included_eV": 3.26}}, {"line": "N 1s", "atom": "N4", "which_is": "N in Ga(NMe2)3, bonded to 2 C and Ga", "atoms_like_it_with_itself": 1, "bond_lengths_ang": {"C": [1.45, 1.46], "Ga": [1.88]}, "height_over_the_clean_face's_outermost_heavy_atom_ang": 2.2, "binding_energy_eV": {"r²SCAN": 402.74, "HSE06": 402.8, "PBEsol": 402.91}, "shifts": [{"from": "free Ga(NMe2)3's N bonded to 2 C and Ga", "eV": {"r²SCAN": -0.79, "HSE06": -0.77, "PBEsol": -0.8}, "initial-state_part_in_r²SCAN_eV": 0.04, "final-state_part_in_r²SCAN_eV": -0.83}], "in_r²SCAN": {"bader_charge_without_and_with_the_hole_e": [-1.27, -1.18], "species'_gain_of_bader_electrons_with_the_hole": 0.16, "correction_for_the_hole's_images_already_included_eV": 3.26}}, {"line": "N 1s", "atom": "N5", "which_is": "N in Ga(NMe2)3, bonded to 2 C and Ga", "atoms_like_it_with_itself": 1, "bond_lengths_ang": {"C": [1.46, 1.47], "Ga": [1.94]}, "hydrogen_bonds": ["accepted from O, 1.45 Å from the H"], "height_over_the_clean_face's_outermost_heavy_atom_ang": 1.9, "binding_energy_eV": {"r²SCAN": 403.33, "HSE06": 403.41, "PBEsol": 403.49}, "shifts": [{"from": "free Ga(NMe2)3's N bonded to 2 C and Ga", "eV": {"r²SCAN": -0.21, "HSE06": -0.15, "PBEsol": -0.22}, "initial-state_part_in_r²SCAN_eV": 0.7, "final-state_part_in_r²SCAN_eV": -0.91}], "in_r²SCAN": {"bader_charge_without_and_with_the_hole_e": [-1.24, -1.18], "species'_gain_of_bader_electrons_with_the_hole": 0.21, "correction_for_the_hole's_images_already_included_eV": 3.21}}, {"line": "O 1s", "atom": "O6", "which_is": "surface O bonded to Zn and Ga, and to Ga of the species", "atoms_like_it_with_itself": 1, "bond_lengths_ang": {"Zn": [1.89], "Ga": [1.94], "species Ga": [1.85]}, "height_over_the_clean_face's_outermost_heavy_atom_ang": -0.5, "binding_energy_eV": {"r²SCAN": 535.06, "HSE06": 535.03, "PBEsol": 535.21}, "shifts": [{"from": "the substrate's own line", "eV": {"r²SCAN": 0.52, "HSE06": 0.49, "PBEsol": 0.57}, "initial-state_part_in_r²SCAN_eV": 0.05, "final-state_part_in_r²SCAN_eV": 0.47}], "in_r²SCAN": {"bader_charge_without_and_with_the_hole_e": [-1.28, -0.78], "correction_for_the_hole's_images_already_included_eV": 2.96}}, {"line": "Ga 2p3/2", "atom": "Ga7", "which_is": "surface Ga bonded to 3 O, and to N of the species", "atoms_like_it_with_itself": 1, "bond_lengths_ang": {"O": [1.83, 1.83, 1.87], "species N": [1.99]}, "height_over_the_clean_face's_outermost_heavy_atom_ang": -1.2, "binding_energy_eV": {"r²SCAN": 1122.2, "HSE06": 1122.32, "PBEsol": 1121.96}, "shifts": [{"from": "the substrate's own line", "eV": {"r²SCAN": 0.48, "HSE06": 0.48, "PBEsol": 0.47}, "initial-state_part_in_r²SCAN_eV": 0.27, "final-state_part_in_r²SCAN_eV": 0.21}], "in_r²SCAN": {"bader_charge_without_and_with_the_hole_e": [1.85, 2.22], "correction_for_the_hole's_images_already_included_eV": 2.89}}], "agreement_of_the_functionals": {"shifts_whose_sign_they_agree_on": 8, "shifts_whose_sign_they_disagree_on": 0, "their_mean_span": "0.06 eV, or 13% of the shifts' mean size"}, "clean_face's_top_atoms'_binding_energies_in_r²SCAN_eV": ["O bonded to H, Ga and In, 2.7 Å deep: 535.99", "O bonded to H, Ga and In, 0.3 Å deep: 537.20", "Ga bonded to 4 O, 2.0 Å deep: 1121.90", "Ga bonded to 4 O, 2.5 Å deep: 1122.23", "O bonded to H and Ga, 0.0 Å deep: 536.09", "O bonded to H and Ga, 0.4 Å deep: 536.46", "O bonded to H and 2 Zn, 1.8 Å deep: 536.45", "O bonded to H, In and Zn, 0.5 Å deep: 535.83", "Ga bonded to 5 O, 1.8 Å deep: 1122.26"], "structure": {"about": "In Å, with z along the outward normal. The atoms with lines are numbered, and the rest of the species and the slab's nearest atoms follow.", "cell_ang": [[10.829, 0.0, 0.0], [0.318, 10.751, 0.0], [0.0, 0.0, 26.0]], "atoms": ["Ga1 0.00 0.00 0.00", "N2 -1.89 -0.50 -0.44", "C3 2.35 -0.92 1.14", "N4 0.08 1.62 0.96", "N5 1.07 -1.47 0.69", "O6 0.71 0.29 -1.68", "Ga7 -2.06 -0.26 -2.41", "C 0.56 -2.41 1.68", "H 0.28 -1.92 2.63", "H -0.31 -2.95 1.30", "H 1.33 -3.16 1.92", "H 2.75 -0.24 0.39", "H 3.07 -1.73 1.28", "H 2.26 -0.38 2.10", "C -2.24 -1.91 -0.18", "C -2.91 0.38 0.18", "H -3.21 -2.15 -0.64", "H -2.31 -2.10 0.89", "H -1.48 -2.57 -0.61", "H -3.00 0.15 1.25", "H -2.63 1.42 0.06", "H -3.88 0.22 -0.29", "C -0.46 1.64 2.30", "C 1.36 2.31 0.94", "H -1.41 1.11 2.35", "H -0.64 2.67 2.63", "H 0.21 1.19 3.05", "H 1.85 2.22 -0.04", "H 2.06 1.94 1.70", "H 1.22 3.38 1.13", "H 1.46 -2.06 -0.58", "O -3.79 -0.80 -2.66", "O -1.68 1.46 -2.91", "O -0.82 -1.46 -3.12", "Zn 0.23 1.94 -2.47", "Ga 1.13 -1.12 -2.95", "H -4.10 -0.53 -3.53", "H -0.53 3.46 -0.64", "O 1.80 -2.27 -1.59", "O 0.02 3.62 -1.41", "O 2.18 0.14 -3.94", "H 2.70 0.82 -3.47", "H 1.87 4.71 -1.23", "O -4.19 2.99 -1.79", "Ga -1.48 -3.06 -3.75", "O -2.71 -0.70 -5.53", "Ga -2.99 2.76 -3.13", "H 4.60 -2.41 -1.96", "O 2.66 4.95 -1.74", "H 4.35 2.38 -2.22", "O -3.27 -3.55 -3.74", "H -4.30 3.92 -1.57", "O -0.19 -4.34 -3.32", "O 3.82 2.24 -3.01"]}, "run_times": ["the ground state of a slab in VASP, in PBEsol and then r²SCAN and then HSE06, with its answer to a field (133 atoms): 1,660 s on 16 vCPUs (Intel Xeon).", "a core hole of a slab in VASP, in PBEsol and then r²SCAN and then HSE06, 7 runs (133 atoms): 981 to 1,793 s each on 16 vCPUs (AMD EPYC, Intel Xeon)."]}